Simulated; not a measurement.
{"title": "Diffusion of Ag through Ti, by vacancies", "series": ["Ag in elemental metals, on the host's site", "Guests in Ti, on the host's site"], "method": "Plane-wave PAW DFT in our DFT code, in a neutral periodic cell of the ideal crystal, of fixed size, at 0 K, with no zero-point energy or spin–orbit coupling. The learned potential PET-OMat-S 1.0 proposed starting structures, and gives none of the values. r²SCAN relaxed them with quicker settings: a 2×2×2 k-mesh, a smearing of 0.2 eV, coarser grids, larger cores for a host's late metals, and plane waves that fade out around 390 eV. r²SCAN's energies are single points at those structures, on a 6×6×5 mesh (interpolated from a coarser one) with that cutoff at 450 eV and a search for lower electronic and magnetic states, and are extrapolated from a smearing of 0.1 eV to none. PBEsol, RPBE and optB86b-vdW gave single points on the coarse mesh, with spin only where r²SCAN has moments and with those structures stretched to each one's own lattice, and take r²SCAN's correction for the mesh.", "search": "The potential found 7 forms and tried 24 paths between them. r²SCAN then made 8 relaxations, screened the saddles that could matter by single points, and made 4 climbing-image elastic bands, from bent starts. No saddle's vibrations were calculated. The search allows one vacancy, within 5.2 Å of the guest, and at most one host atom on a wrong site, so it leaves out clusters of vacancies. This is diffusion through the perfect lattice, while in a real film grain boundaries are often much faster.", "definitions": "The migration barrier is the highest saddle of the lowest path found on which the guest can travel without end, over the defect's lowest form. The pair has to travel as a whole, so the vacancy must also get round the guest, or leave it and come back. A binding energy is positive where the two attract. The activation energies are the highest saddle over the lone guest on its site, with and without the cost of making the vacancy, and hold at low temperature while few guests are paired. But where a vacancy costs less than the binding energy, most guests on these sites are paired in equilibrium, so the one with equilibrium vacancies counts from the pair, and equals the migration barrier. Clusters aren't allowed for. A guest that prefers another sort of site has to pay that difference too. A removed host atom joins the host. A relaxation volume is by how much the defect would swell the crystal at a fixed shape (which the bulk modulus also assumes), and directions are on the conventional cell's three axes.", "known_errors": "Against measurements, the main method's activation energies were 7% off on average (0.23 eV, and at worst 32% too low, for Pt in Pt) for self-diffusion in 9 metals, and 6% off on average (0.22 eV, and at worst 17% too high, for Al in Zr) for 14 solutes in Ni, W, Ti and Zr. Differences between guests in one host were off by 0.28 eV, which is 74% of their mean size, and 10 of the 11 over 0.3 eV had the right sign. That misses our mark for the differences. The barrier wasn't checked apart from the other terms. In tests, a final mesh 1.6 times as dense moved 9 barriers by 0.01 eV on average (0.4% of their size, and 0.03 eV at most), and 21 vacancies' formation energies by 0.03 eV on average (1.4% of their size, and 0.13 eV at most). Cells of twice the size moved 14 barriers by 0.09 eV on average (3.0% of their size, and 0.39 eV at most), and 12 vacancies' formation energies by 0.07 eV on average (2.3% of their size, and 0.29 eV at most). VASP in our DFT code's place moved 7 barriers by 0.01 eV on average (0.3% of their size, and 0.02 eV at most), and 4 vacancies' formation energies by 0.01 eV on average (0.3% of their size, and 0.02 eV at most). The search can miss a lower path or form. Of 53 routes that a test searched again, twice as hard and with other potentials, 4 ended with a saddle or a resting form over 0.1 eV lower, and 2 with one that much higher, by up to 23% of the barrier. Binding energies are less sure in proportion. The denser mesh moved 7 of them by 0.03 eV on average (9% of their size, and 0.06 eV at most), and the larger cells moved 10 by 0.04 eV (10%, and 0.14 eV at most).", "host": {"name": "Ti", "structure": "hexagonal close-packed", "space_group": "P6_3/mmc (194)", "r²SCAN lattice constants, Å": [2.936, 2.936, 4.639], "r²SCAN bulk modulus, GPa": 117, "supercell": "96 sites, at least 11.74 Å from their images"}, "values": {"migration barrier, eV": {"r²SCAN": 0.82, "PBEsol": 0.74, "RPBE": 0.67, "optB86b-vdW": 0.7}, "vacancy's formation energy, eV": {"r²SCAN": 2.34, "PBEsol": 2.22, "RPBE": 2.08, "optB86b-vdW": 2.18}, "activation energy with equilibrium vacancies, eV": {"r²SCAN": 2.95, "PBEsol": 2.81, "RPBE": 2.6, "optB86b-vdW": 2.73}, "binding energy of the lowest pair, eV": {"r²SCAN": 0.21, "PBEsol": 0.14, "RPBE": 0.15, "optB86b-vdW": 0.15}, "activation energy at a fixed concentration of vacancies, eV": {"r²SCAN": 0.62, "PBEsol": 0.6, "RPBE": 0.52, "optB86b-vdW": 0.55}, "r²SCAN binding energy of a pair 5.09 Å apart, partly with the quicker settings, eV": -0.01, "the path's highest hop that moves the guest": {"in which": "the guest moves 2.75 Å", "its top over the lowest pair, eV": {"r²SCAN": 0.82, "PBEsol": 0.74, "RPBE": 0.67, "optB86b-vdW": 0.7}}, "directions": "That barrier is for travel within the (0 0 1) plane or any equivalent. A vacancy that goes further than 5.2 Å from the guest wasn't tried, and might open more directions at that barrier.", "migration barrier in all three dimensions (an upper bound), eV": {"r²SCAN": 1.02, "PBEsol": 0.9, "RPBE": 0.82, "optB86b-vdW": 0.86}, "agreement": "r²SCAN, PBEsol, RPBE and optB86b-vdW put the migration barrier from 0.67 to 0.82 eV, a spread of 18% of r²SCAN's value."}, "rates": {"about": "Each is log₁₀ of a rate in s⁻¹, as ν exp(−E/kT) with that functional's energy. ν is 2 THz, the frequency in a sine-shaped well of the limiting hop's r²SCAN height, length and mass. That leaves out the entropy and the number of equivalent hops, which can add two or more decades, and an error of 0.1 eV is 0.75 decades at 400 °C.", "one pair's passages over the highest saddle": {"100 °C": {"r²SCAN": 1.2, "PBEsol": 2.4, "RPBE": 3.3, "optB86b-vdW": 2.8}, "400 °C": {"r²SCAN": 6.2, "PBEsol": 6.8, "RPBE": 7.3, "optB86b-vdW": 7.1}, "800 °C": {"r²SCAN": 8.5, "PBEsol": 8.9, "RPBE": 9.2, "optB86b-vdW": 9.0}}, "one guest atom's, with equilibrium vacancies": {"100 °C": {"r²SCAN": -27.6, "PBEsol": -25.7, "RPBE": -22.8, "optB86b-vdW": -24.6}, "400 °C": {"r²SCAN": -9.8, "PBEsol": -8.8, "RPBE": -7.2, "optB86b-vdW": -8.2}, "800 °C": {"r²SCAN": -1.6, "PBEsol": -0.9, "RPBE": 0.1, "optB86b-vdW": -0.5}}}, "the lowest form, in r²SCAN": {"form": "The guest is on a site of Ti, 0.06 Å from its centre. Empty site: Ti (2.8 Å from the guest).", "guest's nearest atoms' distances, Å": {"Ti": [2.84, 2.84, 2.89, 2.89, 2.9, 2.92, 2.92, 2.96, 2.96, 2.98, 2.98]}, "guest's moment, μB": 0.0, "relaxation volume, Å³": -6.2, "atoms around the guest (x y z from it, Å)": "Ti 0.06 1.70 2.27; Ti -1.45 -0.90 2.27; Ti 1.39 -2.53 -0.01; Ti 2.89 0.06 -0.01; Ti 1.48 -0.85 -2.35; Ti -0.02 1.71 -2.37; Ti -1.49 -0.84 -2.37; Ti -2.96 0.05 -0.04; Ti -1.53 2.54 -0.04; Ti 1.51 2.57 -0.08; Ti -1.47 -2.59 -0.08"}, "the highest saddle, in r²SCAN": {"on a hop in which": "the guest moves 2.75 Å", "guest's nearest atoms' distances, Å": {"Ti": [2.6, 2.75, 2.75, 2.82, 3.07, 3.07, 3.08, 3.08]}, "guest's moment, μB": 0.05, "relaxation volume, Å³": -5.5, "atoms around the guest (x y z from it, Å)": "Ti 0.00 2.60 0.01; Ti 0.00 -1.24 -2.45; Ti 0.00 -1.24 2.45; Ti 0.00 -2.82 0.00; Ti -1.44 1.46 -2.28; Ti 1.44 1.46 -2.29; Ti -1.45 1.46 2.29; Ti 1.44 1.46 2.29"}, "path": {"about": "Energies here are r²SCAN's with the quicker settings, over form A, which is the lowest with the final ones. These hops can be repeated without end, and each round advances the guest by 2.54 Å along [1 2 0] on average.", "forms": {"A": {"energy, eV": 0.0, "form": "The guest is on a site of Ti, 0.06 Å from its centre. Empty site: Ti (2.8 Å from the guest)."}, "B": {"energy, eV": 0.08, "form": "The guest is on a site of Ti, 0.11 Å from its centre. Empty site: Ti (2.8 Å from the guest)."}}, "hops": [{"from": "A", "to": "B", "in which": "an atom of Ti moves 2.87 Å", "top, eV": 0.65}, {"from": "B", "to": "B", "in which": "the guest moves 2.75 Å", "top, eV": 0.78}, {"from": "B", "to": "A", "in which": "an atom of Ti moves 2.87 Å", "top, eV": 0.65}, {"from": "A", "to": "A", "in which": "an atom of Ti moves 2.86 Å", "top, eV": 0.46}]}, "run_times": ["r²SCAN relaxation of the perfect supercell, in our DFT code (96 atoms): 96 s on 16 vCPUs (AMD EPYC).", "r²SCAN single points at the full cutoff, on the fine mesh with a search for lower electronic states, and on the coarse mesh, in our DFT code, 8 runs (95 to 96 atoms): 703 to 5,233 s each on 16 vCPUs (AMD EPYC).", "single points in PBEsol, RPBE, optB86b-vdW, in our DFT code, 4 runs (95 to 96 atoms): 150 to 7,447 s each on 8 vCPUs (AMD EPYC, Intel Xeon).", "relaxations of a reference crystal or molecule in each functional, in our DFT code, 4 runs (1 to 2 atoms): 7 to 16 s each on 8 vCPUs (AMD EPYC, Intel Xeon).", "a search for forms and paths with the learned potential PET-OMat-S 1.0, which only proposes structures (95 atoms): 177 s on 8 vCPUs (AMD EPYC).", "a stretch of the search for the lowest path, which is many r²SCAN relaxations and elastic bands, in our DFT code, 2 runs (95 atoms): 3 to 2,713 s each on 16 vCPUs (AMD EPYC).", "a search for single sites' forms with the learned potential PET-OMat-S 1.0, which only proposes structures, 2 runs (95 to 96 atoms): 64 to 112 s each on 4 vCPUs (AMD EPYC).", "r²SCAN relaxations of one site, in our DFT code, 2 runs (95 to 96 atoms): 142 to 255 s each on 8 vCPUs (AMD EPYC)."]}